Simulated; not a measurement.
{"formula": "ZnS", "space_group": "P3m1", "property": "Seebeck coefficient against doping and temperature", "of": {"carriers": "holes"}, "method": {"name": "Boltzmann equation at a constant relaxation time, on HSE06's bands with spin–orbit coupling, as our own script fitted them to its levels and r²SCAN's", "program": "The DFT code and BoltzTraP2 26.3.1", "known_error": "In our only tests with gaps over 1 eV in r²SCAN, on three oxides and TiCoSb, whose gaps reach 2.2 eV, it fell short of all 14 measured coefficients, typically by a third. Our checks add no k-points between the lines that a note describes, so a value can occasionally be off by several times what they show, above all where many bands cross near an edge, as in a supercell."}, "notes": ["Each mass is that of one parabolic band with as many holes and the same conductivity or Seebeck coefficient.", "The values without an axis are for grains of all orientations side by side.", "While one sign of carrier conducts, the coefficient depends on how the relaxation time changes with energy, and not on its length. The second set of values has scattering in proportion to the density of states, which in doped crystals missed measurements by more, nearly always falling short, and sometimes had the wrong sign.", "The highest power factor is sought among the dopings of 10¹⁷ to 10²¹ per cm³ that give the coefficient the carriers' own sign, and leave the Fermi level within 0.5 eV of the gap.", "Doping only moves the Fermi level in the static crystal's bands, which is crude at 10²¹ per cm³. Phonon drag and polarons are left out, and whether the crystal can be so doped or so heated isn't calculated.", "The remaining notes are on the crystal's structure and ground state.", "The gap in r²SCAN is typically 20 to 30% too narrow, by our tests."], "values": {"net_doping_per_cm3": [1e+18, 1e+19, 1e+20, 1e+21], "seebeck_coefficient_microvolt_per_K": {"300 K": [542, 347, 176, 61], "600 K": [661, 463, 273, 111], "900 K": [722, 524, 329, 151]}, "seebeck_coefficient_with_scattering_by_density_of_states_microvolt_per_K": {"300 K": [452, 260, 105, 40], "600 K": [579, 382, 200, null], "900 K": [649, 452, 261, null]}, "seebeck_coefficient_by_axis_microvolt_per_K": {"a": {"300 K": [539, 345, 174, 62], "600 K": [661, 464, 274, 114], "900 K": [724, 526, 331, 154]}, "c": {"300 K": [null, null, null, null], "600 K": [null, null, null, null], "900 K": [null, null, null, null]}}, "conductivity_over_relaxation_time_1e18_per_ohm_m_s": {"300 K": [0.02, 0.2, 1.9, null], "600 K": [0.019, 0.19, null, null], "900 K": [null, null, null, null]}, "conductivity_over_relaxation_time_by_axis_1e18_per_ohm_m_s": {"a": {"300 K": [0.026, 0.26, 2.4, 23], "600 K": [0.024, 0.24, 2.4, 23], "900 K": [0.023, 0.23, 2.3, 23]}, "c": {"300 K": [null, null, null, null], "600 K": [null, null, null, null], "900 K": [null, null, null, null]}}, "fermi_level_below_the_valence_band_top_eV": {"300 K": [-0.09, -0.03, 0.05, 0.2], "600 K": [-0.25, -0.13, 0.0, 0.19], "900 K": [-0.43, -0.25, -0.07, 0.17]}, "conductivity_mass_in_electron_masses": {"300 K": [1.4, 1.4, 1.5, null], "600 K": [1.5, 1.5, null, null], "900 K": [null, null, null, null]}, "seebeck_mass_in_electron_masses": {"300 K": [1.5, 1.5, 1.7, 2.1], "600 K": [1.8, 1.8, 1.9, 2.0], "900 K": [2.0, 2.0, 2.0, 2.0]}, "highest_power_factor_over_relaxation_time_1e10_W_per_m_K2_s": {"300 K": null, "600 K": null, "900 K": null}, "doping_at_that_power_factor_per_cm3": {"300 K": null, "600 K": null, "900 K": null}, "seebeck_coefficient_at_that_power_factor_microvolt_per_K": {"300 K": null, "600 K": null, "900 K": null}, "with_a_coefficient_of_at_least_100_microvolt_per_K": {"highest_power_factor_over_relaxation_time_1e10_W_per_m_K2_s": {"300 K": null}, "doping_at_that_power_factor_per_cm3": {"300 K": null}, "seebeck_coefficient_at_that_power_factor_microvolt_per_K": {"300 K": null}}, "gap_of_these_bands_eV": 3.37}, "structure": {"cell": {"a": 3.809, "c": 43.623}, "sites": [["Zn", "1a", 0, 0, 0], ["Zn", "1a", 0, 0, 0.143], ["Zn", "1a", 0, 0, 0.2861], ["Zn", "1a", 0, 0, 0.4291], ["Zn", "1a", 0, 0, 0.6431], ["Zn", "1a", 0, 0, 0.786], ["Zn", "1b", "1/3", "2/3", 0.0714], ["Zn", "1b", "1/3", "2/3", 0.2145], ["Zn", "1b", "1/3", "2/3", 0.3576], ["Zn", "1b", "1/3", "2/3", 0.5718], ["Zn", "1b", "1/3", "2/3", 0.8573], ["Zn", "1c", "2/3", "1/3", 0.5004], ["Zn", "1c", "2/3", "1/3", 0.7145], ["Zn", "1c", "2/3", "1/3", 0.9287], ["S", "1a", 0, 0, 0.0535], ["S", "1a", 0, 0, 0.1966], ["S", "1a", 0, 0, 0.3396], ["S", "1a", 0, 0, 0.4826], ["S", "1a", 0, 0, 0.6966], ["S", "1a", 0, 0, 0.8395], ["S", "1b", "1/3", "2/3", 0.125], ["S", "1b", "1/3", "2/3", 0.2681], ["S", "1b", "1/3", "2/3", 0.4112], ["S", "1b", "1/3", "2/3", 0.6253], ["S", "1b", "1/3", "2/3", 0.9108], ["S", "1c", "2/3", "1/3", 0.5539], ["S", "1c", "2/3", "1/3", 0.7681], ["S", "1c", "2/3", "1/3", 0.9822]], "relaxed_in": "r²SCAN", "starting_structure": "a calculated one from the Materials Project"}, "ground_state": {"method": "r²SCAN", "program": "dft", "energy_above_hull_meV_per_atom": 0, "magnetic_order": "none"}, "notes_on_the_results": {"notes": ["The bands are r²SCAN's, corrected by a fit to HSE06's own levels at 35 k-points. Near the edges the fit misses a point that is left out of it by about 2 meV, on average.", "The bands have a gap of 3.37 eV, against a gap of 2.71 eV in r²SCAN with spin–orbit coupling.", "The sums count the calculated bands' states within 1.2 eV of the band edges, with BoltzTraP2's limit on the Fermi function's argument (fd._FD_XMAX) set to 60. For the second set, our script finds the mean squared velocity at each energy in bins of 0.005 meV, on up to eight randomly shifted k-meshes.", "BoltzTraP2 interpolated the bands from 228 k-points that symmetry leaves distinct, and misses further points near the edges by about 2 meV. The crystal's lattice planes lie up to 43.6 Å apart, so each k-point near a band edge was put on a line of 16 across the zone, at right angles to those planes. As a check, the sums were repeated with lines of half as many, and with a Fourier series that is smoother from one line to the next, each time with other random shifts. That changes the given tables of Seebeck coefficients and conductivities by 5% or less, with a coefficient's size taken as at least 86 μV/K and at most 500. Any that it changes by over 5%, or doesn't give, is null, as is an axis's coefficient wherever its conductivity is. So is any mass or power factor that rests on one, or itself changes by over 10%, or whose best doping isn't settled."]}, "run_times": {"this_property": ["r²SCAN+SOC single point with band energies, 5 runs (28 atoms, 36 k-points): from 20 s (bands at 5 k-points) to 45 s (bands at 31 k-points) on 16 vCPUs (AMD EPYC), summing to 2.5 min.", "Gaussian-process model of a hybrid's correction to the bands, 3 runs: 1 to 2 s each on 4 vCPUs (AMD EPYC), summing to 5 s.", "HSE06+SOC single point with band energies, 5 runs (28 atoms, 25 k-points, bands at 6 k-points, light settings): 9.1 to 39 min each on 16 vCPUs, summing to 2.2 h.", "r²SCAN+SOC single point with band energies, 4 runs (28 atoms, 36 k-points, bands at 47 k-points): 1.8 to 3.9 min each on 16 vCPUs (Intel Xeon), summing to 10 min.", "BoltzTraP2, band interpolation and Boltzmann transport, 3 runs (28 atoms, 80 bands): from 2.8 min (120 irreducible k-points) to 12 min (228 irreducible k-points) on 4 vCPUs (AMD EPYC), summing to 22 min.", "Together these used 40 vCPU-hours."]}}